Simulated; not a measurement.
{"formula": "NaMgF3", "space_group": "Pnma", "property": "the elastic constants, and the bulk, shear and Young's moduli, in HSE06+D3", "method": {"name": "small strains in HSE06, starting from the crystal as relaxed in HSE06+D3", "program": "dft", "run_in": "HSE06+D3", "as_run": ["The DFT code strained the relaxed crystal in HSE06+D3. Its stresses are corrected for a coarse k-mesh by runs of r²SCAN+rVV10."], "in_general": "The crystal is relaxed in HSE06, with D3 dispersion if its ground state is in HSE06+D3 or has layers, chains or molecules, and strained slightly along each independent direction, in its magnetic order. Each cell's atoms are relaxed on a coarse k-mesh, and r²SCAN's change of stress on a fine one corrects for that, except in magnetic, correlated or nearly gapless insulators. The moduli are Hill's means at 0 K. The DFT code relaxes the crystal and each strained cell's atoms, and gives the stresses. Our own scripts combine them and fit the constants."}, "notes": ["The DFT code strained the relaxed crystal in HSE06+D3. Its stresses are corrected for a coarse k-mesh by runs of r²SCAN+rVV10."], "values": {"bulk_modulus_in_HSE06+D3_in_GPa": 80, "shear_modulus_in_HSE06+D3_in_GPa": 48, "Young's_modulus_in_HSE06+D3_in_GPa": 120}, "structure": {"cell": {"a": 5.453, "b": 7.579, "c": 5.284}, "sites": [["Na", "4c", 0.0526, 0.25, 0.486], ["Mg", "4a", 0, 0, 0], ["F", "4c", 0.4685, 0.25, 0.5962], ["F", "8d", 0.2033, 0.5502, 0.7001]], "relaxed_in": "HSE06+D3", "starting_structure": "a measured one from the Crystallography Open Database"}, "notes_on_the_results": {"notes": ["Elastic constants in GPa (atoms relaxed under strains of about 1%, x along a and y in the plane of a and b): C₁₁ = 153, C₁₂ = 45.2, C₁₃ = 57.2, C₂₂ = 152, C₂₃ = 40.9, C₃₃ = 131, C₄₄ = 42.7, C₅₅ = 51.6, C₆₆ = 49.1.", "A polycrystal, by Hill's mean: bulk modulus 80.1 GPa, shear modulus 47.9 GPa, Young's modulus 120 GPa, Poisson's ratio 0.25.", "Held at HSE06+D3's lattice and not its own, and with its atoms relaxed, r²SCAN+rVV10 gives a bulk modulus of 82.5 GPa and a shear modulus of 48.2 GPa."]}, "run_times": {"this_calculation": ["r²SCAN+rVV10 relaxation in a fixed cell for the elastic constants, 7 runs (20 atoms, 90 k-points): from 14 s (4 steps) to 51 s (5 steps) on 16 vCPUs, summing to 4.0 min.", "HSE06+D3 relaxation in a fixed cell for the elastic constants, 6 runs (20 atoms, 18 k-points, 3 steps): 55 s to 2.5 min each on 16 vCPUs (AMD EPYC), summing to 7.8 min.", "r²SCAN+rVV10 single point for the elastic constants, 6 runs (20 atoms, 18 k-points): 6 to 7 s each on 4 vCPUs (AMD EPYC), summing to 38 s.", "r²SCAN+rVV10 single point for the elastic constants, 6 runs (20 atoms, 90 k-points): 6 to 13 s each on 16 vCPUs, summing to 54 s.", "Together these used 3.4 vCPU-hours."]}}